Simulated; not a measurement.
{"formula": "CsK2CrCl8", "space_group": "P2/m", "property": "relaxed structure and formation energy", "method": {"name": "r²SCAN+U+rVV10 (U = 1 eV on Cr)", "program": "dft", "known_error": "On oxides and halides with a U in our tests, it missed measured formation enthalpies by 0.03 eV per atom and volumes by 2% on average. Its competing phases and elements may have used any of our builds. Put on one zero, their energies agreed within 0.13 meV per atom in nine of ten, but about one magnetic run in fifty ended in another state."}, "notes": ["A learned potential took the relaxation's first steps, and DFT finished it. No distortion of lower symmetry was looked for, except any that an order of spins or orbitals brings, so the crystal may be unstable against one.", "The hull is built from a list of measured and predicted phases of these elements, in the same method. Most of those were relaxed by a learned potential and then loosely by DFT, which in a few left the potential's cell as it was.", "The energies of the metals with a U, and of O₂, F₂ and Cl₂, each have a shift that is fitted to measured formation enthalpies.", "The states at the Fermi level are averaged over about 0.1 eV.", "A label such as Cl1 counts that element's sites, in the structure's order.", "The formation energy is relative to bcc Cs, bcc K, Cr's fitted energy and Cl₂'s fitted energy.", "Our list of phases has no other structure of this formula, so none was compared.", "r²SCAN+U+rVV10 can choose the wrong magnetic order, or give one to a crystal that really has none."], "caution": "Some of these results are doubtful; see the notes after them.", "values": {"formation_energy_eV_per_atom": -1.598, "energy_above_hull_meV_per_atom": 79, "band_gap_eV": 0.0, "states_at_fermi_level_per_eV_per_atom": 0.53, "unenhanced_sommerfeld_coefficient_mJ_per_K2_per_mol_of_atoms": 1.24, "density_g_per_cm3": 2.9, "volume_Å3_per_atom": 26.09, "magnetic_order": "ferromagnetic", "kind_of_order_is_decided_in_this_method": true, "net_moment_μB_per_formula_unit": 2.13, "dimensions_of_bonding": 3, "is_polar": false, "nearest_neighbours_Å": {"Cr–Cl": 2.32, "Cl–Cl": 2.61, "K–Cl": 3.1, "Cs–Cl": 3.58}, "neighbours": {"Cs": "12 Cl at 3.58 to 3.66 Å [distorted CsCl₁₂ icosahedron]", "K": "10 Cl at 3.10 to 3.39 Å", "Cr": "6 Cl (4 at 2.32 and 2 at 2.35 Å) [CrCl₆ octahedron, angles 87 to 93°]", "Cl1": "1 Cr at 2.35 Å, 2 K at 3.39 Å and 2 Cs at 3.58 and 3.65 Å", "Cl2": "2 Cl at 2.61 and 2.76 Å (179° apart), 2 K at 3.10 and 3.12 Å and 2 Cs at 3.61 Å", "Cl3": "1 Cr at 2.32 Å, 3 K (1 at 3.12, 1 at 3.21 and 1 at 3.25 Å) and 1 Cs at 3.66 Å"}, "shortest_distances_of_other_pairs_Å": {"K–Cr": 3.96, "K–K": 4.0}, "lowest_mixture_of_other_formulas": [{"formula": "Cs3Cr2Cl9", "space_group": "P6_3/mmc", "share_of_atoms": 0.389, "formation_energy_eV_per_atom": -1.889, "structure_is_from": "the Materials Project"}, {"formula": "KCl3", "space_group": "Pnma", "share_of_atoms": 0.333, "formation_energy_eV_per_atom": -1.197, "structure_is_from": "our own calculations"}, {"formula": "K3CrCl6", "space_group": "P2_1/c", "share_of_atoms": 0.278, "formation_energy_eV_per_atom": -1.957, "structure_is_by_analogy": true}], "energy_above_that_mixture_meV_per_atom": 79}, "structure": {"cell": {"a": 5.377, "b": 6.735, "c": 9.016, "beta": 106.52}, "sites": [["Cs", "1a", 0, 0, 0], ["K", "2n", 0.3477, 0.5, 0.6781], ["Cr", "1c", 0, 0, 0.5], ["Cl", "2m", 0.3585, 0, 0.7212], ["Cl", "2n", 0.2433, 0.5, 0.0007], ["Cl", "4o", 0.1746, 0.2446, 0.3776]], "relaxed_in": "r²SCAN+U+rVV10 (U = 1 eV on Cr)", "before_relaxation": {"source": "a calculated one from the Alexandria database", "space_group": "P2/m", "cell": {"a": 5.644, "b": 6.841, "c": 9.425, "beta": 106.5}, "sites": [["Cs", "1a", 0, 0, 0], ["K", "2n", 0.3442, 0.5, 0.6884], ["Cr", "1c", 0, 0, 0.5], ["Cl", "2m", 0.3376, 0, 0.7088], ["Cl", "2n", 0.2479, 0.5, 0.0017], ["Cl", "4o", 0.1754, 0.239, 0.3894]]}}, "notes_on_the_results": {"notes": ["Occupations of the d shells' natural orbitals, out of 1 for each spin, with U = 1 eV on Cr: Cr, majority 0.99, 0.96, 0.81, 0.43, 0.41 and minority 0.29, 0.28, 0.11, 0.10 × 2.", "The electrons with a U may settle in several states, and this is the lowest that a search found in this cell.", "The crystal comes out as a metal with its U, which suits insulators: a U favours moments, and an order of charges or orbitals that would open a gap can be missed."]}, "run_times": {"relaxation_and_ground_state": ["The learned potential PET-OMat, first guess at the structure, which DFT may not use (12 atoms): 8 s on 4 vCPUs (AMD EPYC).", "r²SCAN+U+rVV10 single point, 13 runs (12 atoms): from 17 s (24 k-points, spin-polarised, light settings) to 37 s (36 k-points, spin-polarised) on 4 vCPUs (Intel Xeon), summing to 5.5 min.", "r²SCAN+U+rVV10 single point, 17 runs (spin-polarised): from 10 s (12 atoms, 72 k-points, light settings) to 7.5 min (48 atoms, 80 k-points) on 16 vCPUs (Intel Xeon), summing to 14 min.", "r²SCAN+U+rVV10 search for the lowest filling of the orbitals, 2 runs (12 atoms, 12 k-points, spin-polarised, light settings): 45 s to 2.5 min each on 4 vCPUs (Intel Xeon).", "r²SCAN+U+rVV10 relaxation, 2 runs (spin-polarised): 56 s (12 atoms, 112 k-points, 6 steps) and 69 s (24 atoms, 84 k-points, 4 steps) on 16 vCPUs (Intel Xeon).", "r²SCAN+U+rVV10 single point with band energies (12 atoms, 320 k-points, bands at 224 k-points, spin-polarised): 46 s on 16 vCPUs (Intel Xeon).", "Together these used 5.2 vCPU-hours."]}}